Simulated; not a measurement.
{"film": "amorphous In–Ga–Zn oxide (In:Ga:Zn = 3:1:1)", "defect": "one added H", "method": "Plane-wave PAW DFT in VASP 6.6.1, with the potentials In_d, Ga_d_GW, Zn, O and H, at 450 eV, in a periodic amorphous cell of about 72 metal atoms, made self-consistent at the one k-point (¼, ¼, ¼). Each run begins with a rough one in PBEsol, which in a charged cell gives a BRMIX warning, as it starts from neutral atoms. Every run is a single point at a structure that r²SCAN relaxed in our DFT code, in a cell that a learned potential had quenched. A defect's structure is a minimum from a search about one site. It needn't be the lowest there, nor its charge the stable one. The cell has one defect for about 100 O, and a uniform background cancels any charge. Its O are matched to the perfect film's by the least movement, which also names any vacant site, and a distance from the defect is from the nearest of that site and its H. r²SCAN and LAK are meta-GGAs, and HSE06 is a screened hybrid. A shift is a core electron's binding energy, as XPS sees it, less its element's mean in the perfect cell. An initial-state shift has no hole, and is that of the depth of r²SCAN's 1s level, for the metals too. A shift with the hole comes from the cost in total energy of taking an electron from one atom's O 1s, In 3d, Ga 2p or Zn 2p shell and out of the cell, while the valence electrons relax, without spin, and the atoms and the other core electrons are held. That cost less the 1s level's depth is set against its mean over eight O, or two atoms of that metal, drawn at random from the perfect cell, and the difference is added to the initial-state shift. A defect's cell is aligned with the perfect one on the levels of the half of the atoms that lie furthest from the defect. The atoms described are any hydroxyl's O, the nearest metal to any H on metal and, where electrons are trapped, the nearby metal or pair of metals whose spheres gain most s electrons in r²SCAN. Beside an H, those must also match the metals that hold the electrons in our DFT code. If that leaves no O or no metal, the most changed one is added, which is that within 4 Å whose 1s level the defect moves most, up or down. In, Ga and Zn count as bonded to O within 2.65, 2.35 and 2.5 Å, and to H within 2.45, 2.2 and 2.25, and H to O within 1.3.", "film's_making": "The film is modelled by 8 cubic, periodic and stoichiometric cells of 168 atoms, with no surface and no hydrogen of their own. A learned potential cooled each from a melt, at 10 K/ps from 1,900 to 700 K, at no pressure. r²SCAN relaxed the cells to zero pressure, though a cube keeps a shear stress of about 1 GPa, and aged them: it put a vacancy (neutral, and +2) or a proton at each O, or a hydride beside each metal atom, relaxed, undid that and relaxed again, and kept any form that was over 0.04 eV lower with no O–O or metal–metal bond. A wider search can still find lower ones. A sputtered or ALD film isn't made so, and its structure may differ.", "known_errors": "An initial-state shift can have the wrong sign beside a defect: in our first 450 or so defects, r²SCAN's hole added 0.4 to 1.0 eV at a hydroxyl, and took 0.3 to 1.0 eV from a metal with trapped electrons, 0.2 ± 0.1 from a hydride's metal and 0.1 ± 0.2 from an O beside a vacancy. Beside a charged defect that was alone, with no free carriers, the shifts would be roughly 0.2 eV higher for each positive charge and lower for each negative one, which can be 100% of them, and that isn't added. The few drawn atoms leave the zero of the shifts with a hole unsure by about 0.04 eV, or 8% of a shift of 0.5 eV. In five defects' cells, a cutoff of 600 eV or four k-points moved r²SCAN's shifts by at most 0.01 eV, or 2% of their mean size. Between gases, such shifts were within about 5% of those of PySCF with all electrons, though each metal had only two or three gases. No larger cell was tried, and no second code has repeated a film.", "lab_check": "Against hydroxyls' measured O 1s shifts in eight crystalline hydroxides and oxyhydroxides, r²SCAN's were 14% (0.16 eV) off on average, mostly too small, which passes our bar of 25%. LAK's and HSE06's were 12% off. In amorphous InGaZnO₄, ZnGa₂O₄ and ZnAl₂O₄, seven separations of O 1s from a metal's line, less the same in that metal's own oxide, were 92% (0.23 eV) off in r²SCAN, which misses that bar, though the sources themselves scatter by 0.1 to 0.3 eV. The shifts of metal–metal bonds in GaSe and InSe had the right sign and were 33% too small, but are too few for a test. No shift at a vacancy or a hydride was checked.", "series": "XPS shifts: added H atoms in amorphous In–Ga–Zn oxide (In:Ga:Zn = 3:1:1)", "cell": {"name": "cell 8, site 108", "atoms_with_no_defect": "In42 Ga14 Zn14 O98", "side_Å": 12.97, "film's_density_g/cm³": 6.27}, "charge": "+1", "hydrogen_is": "a hydroxyl", "atoms_within_4_Å_of_the_defect_or_described_below,_by_their_numbers_in_this_cell,_xyz_in_Å": "H 168: 0.00 0.00 0.00; O 115: -0.61 -0.56 0.50; Zn 56: -1.75 0.82 1.23; O 104: 1.22 1.75 -0.84; O 91: 1.93 -1.00 1.12; Zn 65: -0.40 1.52 -1.88; O 108: -1.10 -0.21 -2.22; O 109: -1.37 2.15 -0.17; In 9: 0.60 -2.51 0.58; In 20: 2.70 0.40 -0.34; In 38: -2.24 -1.54 -0.85; O 72: -0.49 -2.65 -1.22; In 22: 0.62 -1.20 -2.82; O 81: 2.44 -1.20 -1.65; Ga 51: 1.56 -0.48 2.82; O 85: -2.69 -2.02 1.17; In 5: 0.24 3.57 -0.12; O 139: 0.07 -1.45 3.43; O 73: -2.21 0.36 3.00; O 103: 1.37 1.28 3.30; O 98: -3.71 0.99 0.64", "about_this_form": ["The film doesn't go back once this defect is undone, so its changes include a lasting rearrangement."], "atoms": [{"line": "O 1s of atom 115", "is": "a hydroxyl's O", "neighbours_(and_how_many_O_each_metal_has)": "Zn at 1.94 Å (4 O), In at 2.29 Å (5 O), In at 2.33 Å (6 O); H at 0.969 Å", "from_the_defect_Å": 0.97, "in_the_perfect_film": "Zn at 1.96 Å (3 O), Ga at 1.97 Å (5 O), In at 2.26 Å (6 O), In at 2.28 Å (5 O)", "moved_from_there_Å": 1.43, "initial-state_shift_in_r²SCAN_eV": 0.5, "of_which_the_change_from_the_perfect_film_eV": 0.02, "shift_with_the_hole_eV": {"r²SCAN": 1.32, "LAK": 1.45, "HSE06": 1.32}}, {"line": "Zn 2p of atom 56", "is": "the most changed metal within 4 Å", "neighbours": "O at 1.89, 1.94, 1.96 and 2.06 Å; nearest metal In at 2.97 Å", "from_the_defect_Å": 2.29, "in_the_perfect_film": "O at 1.89, 1.93 and 1.96 Å; nearest metal Ga at 3.12 Å", "moved_from_there_Å": 0.82, "initial-state_shift_in_r²SCAN_eV": 0.24, "of_which_the_change_from_the_perfect_film_eV": -0.58, "shift_with_the_hole_eV": {"r²SCAN": 0.24, "LAK": 0.22, "HSE06": 0.22}}], "other_atoms_within_4_Å": {"columns": "the atom (and its neighbours), its distance from the defect in Å, its initial-state shift in r²SCAN, and the change in that from the perfect film, in eV", "rows": ["O 104 (In2Zn, was In2Zn2) 2.29 -0.30 -0.20", "O 91 (In2Ga, was InGa2) 2.44 0.17 0.71", "Zn 65 (4 O) 2.45 0.07 -0.17", "O 108 (In2Zn2) 2.49 -0.18 -0.36", "O 109 (In2Zn2) 2.56 0.03 -0.21", "In 9 (5 O, was 6 O) 2.65 0.18 0.10", "In 20 (5 O) 2.75 -0.03 -0.33", "In 38 (6 O, was 5 O) 2.85 -0.16 -0.32", "O 72 (In4) 2.95 -0.17 -0.28", "In 22 (5 O) 3.13 -0.01 -0.15", "O 81 (In2Ga, was In3Ga) 3.18 0.19 -0.34", "Ga 51 (4 O, was 5 O) 3.26 0.20 0.19", "O 85 (In3) 3.56 -0.46 -0.28", "In 5 (6 O) 3.58 -0.12 -0.02", "O 139 (InGa2Zn) 3.72 0.56 0.15", "O 73 (In3Zn, was In2Zn) 3.74 -0.03 -0.04", "O 103 (InGa2) 3.79 0.22 0.37", "O 98 (In3Zn, was In3) 3.90 0.25 0.27"]}, "initial-state_shifts_in_r²SCAN_of_the_cell's_97_O_other_than_a_hydroxyl's": {"mean_change_from_the_perfect_film_of_the_11_within_4_Å_eV": -0.02, "greatest_eV": {"here": 0.98, "at_the_same_sites_in_the_perfect_film": 0.95}, "number_over_+0.8_eV": {"here": 2, "at_the_same_sites_in_the_perfect_film": 2}}, "rough_addition_to_the_shifts_beside_the_defect_if_it_were_alone,_with_no_background_or_free_carriers,_as_a_point_charge_in_the_film's_calculated_static_permittivity_eV": 0.19, "mean_seconds_for_one_hole_on_16_vCPUs,_with_the_last_two_starting_from_r²SCAN's_orbitals": {"the start in PBEsol": 305, "r²SCAN": 462, "LAK": 737, "HSE06": 2814}, "run_times": ["r²SCAN ground state, with core levels and field gradients, in VASP, 2 runs (168 to 169 atoms): 690 to 749 s each on 16 vCPUs (AMD EPYC).", "single points with a core hole in r²SCAN, then LAK, then HSE06, in VASP, 2 runs (169 atoms): 4,071 to 4,567 s each on 16 vCPUs (AMD EPYC).", "LAK ground state, with core levels and field gradients, in VASP (169 atoms): 1,085 s on 16 vCPUs (AMD EPYC).", "HSE06 ground state, with core levels and field gradients, in VASP (169 atoms): 2,195 s on 16 vCPUs (Intel Xeon)."]}